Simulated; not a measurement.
{"formula": "VMo2Se2S4", "space_group": "P3m1", "property": "effective masses", "method": {"name": "r²SCAN+rVV10 without spin–orbit coupling or phonons, as the bare bands' conductivity masses, averaged over each edge's carriers at 300 K", "program": "The DFT code and BoltzTraP2 26.3.1", "known_error": "We have no test on magnets, whose masses depend strongly on the functional."}, "notes": ["A carrier's mass is the harmonic mean over directions.", "The distance to the next band is the least at one k-point, among the states within 0.1 eV of the edge.", "A density-of-states mass is that of one band with both spins which would hold as many carriers.", "The moments are held in their order, which a real crystal may have lost at 300 K. Another order, even of nearly the same energy, can halve or double a heavy mass.", "Values are capped at 50 mₑ. A heavier mass is only rough, and the interpolation's noise can make it far too light.", "Coordinates of k are in the reciprocal axes of the conventional cell.", "The remaining notes are on the crystal's structure and ground state.", "r²SCAN+rVV10 can choose the wrong magnetic order, or give one to a crystal that really has none."], "caution": "Some of these results are doubtful; see the notes after them.", "structure": {"cell": {"a": 3.217, "c": 19.426}, "sites": [["V", "1a", 0, 0, 0], ["Mo", "1a", 0, 0, 0.3549], ["Mo", "1b", "1/3", "2/3", 0.6732], ["Se", "1b", "1/3", "2/3", 0.083], ["Se", "1b", "1/3", "2/3", 0.917], ["S", "1a", 0, 0, 0.5938], ["S", "1a", 0, 0, 0.7526], ["S", "1b", "1/3", "2/3", 0.2755], ["S", "1b", "1/3", "2/3", 0.4343]], "relaxed_in": "r²SCAN+rVV10", "starting_structure": "a calculated one from the Alexandria database"}, "values": {"electron_mass_mₑ": 0.75, "electron_masses_by_direction_mₑ": {"in the ab plane": 0.5, "along c": "over 50"}, "electron_density_of_states_mass_mₑ": 3.1, "effective_density_of_conduction_states_at_300_K_per_cm3": 1.4e+20, "conduction_bottom_at": "near k = (0.42, 0, 0.02)", "distance_to_the_next_conduction_band_of_its_spin_eV": 1.15, "distance_to_the_conduction_bottom_of_the_other_spin_eV": 0.47, "hole_mass_mₑ": 1.1, "hole_masses_by_direction_mₑ": {"in the ab plane": 0.82, "along c": 4.5}, "hole_density_of_states_mass_mₑ": 0.75, "effective_density_of_valence_states_at_300_K_per_cm3": 1.6e+19, "valence_top_at": "A", "distance_to_the_next_valence_band_of_its_spin_eV": 0.14, "distance_to_the_valence_top_of_the_other_spin_eV": 0.05}, "ground_state": {"method": "r²SCAN+rVV10", "program": "dft", "energy_above_hull_meV_per_atom": 29, "magnetic_order": "ferromagnetic", "kind_of_order_is_decided_in_this_method": false}, "notes_on_the_results": {"notes": ["Electrons, whose edge lies at a point near k = (0.42, 0, 0.02): 0.50 mₑ in the ab plane and 12000 along c, with a harmonic mean of 0.75. Their density-of-states mass, that of one band with both spins which would hold as many carriers as all their valleys do, is 3.12 mₑ. At the edge's own wavevector, the next band of its spin lies 1.28 eV higher. Among the states within 0.1 eV of the edge, that vertical distance falls to about 1.15 eV. The other spin's edge lies about 0.47 eV higher.", "HSE06 puts the conduction bottom at M, so the electrons' masses may differ from these.", "The gap of these bands, 0.21 eV, is well under HSE06's, 0.88, but HSE06 can overstate the gaps of such compounds, so either may be the nearer.", "The real crystal may be a metal, without these band edges.", "The remaining notes are on the crystal's structure and ground state.", "The magnetic order is undecided, since the lowest states are too close to rank with confidence.", "Calculated moments can open a gap as narrow as this crystal's in one that is really a metal, as r²SCAN's do in TaSe₂, though a real gap may also be wider."]}, "run_times": {"this_property": ["r²SCAN+rVV10 single point with band energies, 7 runs (9 atoms, 576 k-points, spin-polarised): from 16 s (bands at 1 k-point) to 35 s (bands at 183 k-points) on 16 vCPUs (AMD EPYC), summing to 3.0 min.", "BoltzTraP2, band interpolation and Boltzmann transport (9 atoms, 8 bands, 703 irreducible k-points): 37 s on 4 vCPUs (Intel Xeon).", "Together these used 50 vCPU-minutes."]}}